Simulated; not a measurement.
{"formula": "ScRuGa2", "space_group": "Fm-3m", "property": "orbital make-up of the electronic states", "method": {"name": "r²SCAN, with Löwdin's projections of the states", "program": "our DFT code", "known_error": "In our tests on 61 crystals, our DFT code and VASP agreed within 0.05 eV on a centre and 1 point on a share nine times in ten, but another choice of orbitals often changes a share by 10 to 60% of itself, and typically moves a centre by 0.1 eV, or by 0.3 for an early metal's d and 0.7 for a metal's p."}, "notes": ["Our DFT code projects the states on free atoms' orbitals, made orthogonal by Löwdin's method, and our own script averages over energy, so counts and shares are approximate.", "A shell's centre is the mean energy of the middle 80% of its filled states, over all its element's atoms, and its marks are the means around their 10% and 90% points. Its count includes its share of the bonds, so a formally empty shell has one too.", "Energies are from the Fermi level, and states are counted down to −12 eV, or −17 for Sc 3d, Ga 4s and Ga 4p. A shell may have gaps between its marks, so its centre is a mean and needn't be a level. Weight in a distant band can pull a mark far out, and the centre too.", "Densities of states are of both spins, and are converged to about 5%, except beside narrow peaks and in dips. Those at the Fermi level are averaged over about 0.1 eV, so beside a steep edge they take in its tail.", "The rest of the states lies in shells that aren't named, such as most elements' outer s, or in no orbital, as between the atoms. Most metals' empty p shells aren't projected on, so their neighbours' counts and shares take in part of that weight.", "The d shell of Sc is wide enough to take in part of the neighbours' states, so its weight in the filled states and at the Fermi level can be too high."], "values": {"filled_shells": {"Sc 3d": {"electrons_per_atom": 2.0, "centre_eV": -2.5, "lower_mark_eV": -6.6, "upper_mark_eV": -0.5}, "Ru 4d": {"electrons_per_atom": 7.5, "centre_eV": -1.98, "lower_mark_eV": -4.4, "upper_mark_eV": -0.6}, "Ga 4s": {"electrons_per_atom": 1.1, "centre_eV": -7.04, "lower_mark_eV": -9.0, "upper_mark_eV": -3.6}, "Ga 4p": {"electrons_per_atom": 2.1, "centre_eV": -3.28, "lower_mark_eV": -7.3, "upper_mark_eV": -0.8}}, "states_at_the_fermi_level_per_eV_per_atom": 0.41, "mean_states_per_eV_per_atom_in_ranges_from_the_fermi_level": {"−1.5 to 0 eV": 0.81, "−0.3 to 0 eV": 0.45, "0 to 0.3 eV": 0.33, "0 to 1.5 eV": 0.45}, "shares_at_the_fermi_level_percent": {"Ru 4d": 47, "Sc 3d": 22, "Ga 4p": 18, "Ga 4s": 10, "the rest": 3}, "states_at_the_fermi_level_per_eV_per_atom_of_its_element": {"Sc 3d": 0.37, "Ru 4d": 0.77, "Ga 4s": 0.08, "Ga 4p": 0.15}}, "structure": {"cell": {"a": 6.252}, "sites": [["Sc", "4a", 0, 0, 0], ["Ru", "4b", 0.5, 0.5, 0.5], ["Ga", "8c", 0.25, 0.25, 0.25]], "relaxed_in": "r²SCAN", "starting_structure": "a calculated one from the Alexandria database"}, "ground_state": {"method": "r²SCAN", "program": "our DFT code", "energy_above_hull_meV_per_atom": 74, "magnetic_order": "none"}, "notes_on_the_results": {"notes": ["Within 1.5 eV of the Fermi level the density of states, per eV and atom and averaged over about 0.1 eV, is highest (1.72) at +1.45 eV. Within 1.5 eV of the Fermi level it is lowest (0.16) at +0.65 eV.", "The remaining notes are on the crystal's structure and ground state.", "Another structure of this formula, one from Alexandria in space group P2_1/m, lies 51 meV per atom below the crystal."]}, "run_times": {"this_property": ["Our DFT code, r²SCAN single point with density of states (4 atoms, 10×10×10 k-mesh, 18×18×18 k-mesh for the density of states): 10 s on 4 vCPUs (Intel Xeon)."]}}